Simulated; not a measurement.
{"formula": "BaSnGe3O9", "space_group": "P-6c2", "property": "refractive index and optical absorption", "method": {"name": "r²SCAN by independent particles, moved to HSE06's gap, without excitons, local fields, phonons or spin–orbit coupling", "program": "dft", "known_error": "In our tests on 54 crystals with direct gaps over 1.2 eV, it missed the refractive index measured below the gap by 3% on average, while Abbe numbers were about a quarter too high, and absorption near the edge was often only half the measured."}, "notes": ["The remaining notes are on the crystal's structure and ground state.", "The gap in r²SCAN is typically 20 to 30% too narrow, by our tests."], "structure": {"cell": {"a": 6.927, "c": 10.302}, "sites": [["Ba", "2a", 0, 0, 0], ["Sn", "2c", "1/3", "2/3", 0], ["Ge", "6k", 0.4453, 0.0389, 0.25], ["O", "6k", 0.3979, 0.268, 0.25], ["O", "12l", 0.0989, 0.4092, 0.1091]], "relaxed_in": "r²SCAN", "starting_structure": "a measured one from the Crystallography Open Database"}, "values": {"refractive_index_at_long_wavelengths": 1.7, "electronic_permittivity": 2.9, "refractive_index_at_589_nm": 1.72, "refractive_index_at_589_nm_by_polarisation": {"across c": 1.73, "along c": 1.72}, "birefringence_at_long_wavelengths": 0.004, "birefringence_at_589_nm": 0.004, "abbe_number": 49, "onset_of_direct_absorption_at_1_per_μm_eV": 5.6, "onset_above_band_gap_eV": 0.72, "onset_of_direct_absorption_at_10_per_μm_eV": 6.05, "direct_absorption_at_589_nm_per_μm": 0, "efficiency_of_an_ideal_solar_cell_0.5_μm_thick_by_direct_absorption_percent": 0.0}, "ground_state": {"method": "r²SCAN", "program": "dft", "energy_above_hull_meV_per_atom": 7, "magnetic_order": "none"}, "notes_on_the_results": {"notes": ["Every transition is moved up by 1.17 eV, which makes the least direct gap 5.00 eV, as in HSE06. The band gap in HSE06 is 4.88 eV, and without phonons nothing is absorbed between the two.", "The transition across r²SCAN's least direct gap, at Γ, is forbidden or nearly so: its Kane energy 2|p|²/m is under 0.01 eV. The first transition at that point whose mean Kane energy is 1 eV or more lies 0.63 eV higher.", "Direct absorption that is under 1 per μm, but can still matter in a thick piece, begins at the least direct gap of 5.00 eV.", "Some polarisation reaches 1 per μm at 5.26 eV, and at 5.63 eV all of them do, a spread of 0.36 eV. By axis, it is first reached at 5.63 eV across c and 5.26 eV along c.", "Up to 12 eV, the mean ε₂, smoothed, has a peak of 1.9 at 7.6 eV.", "The onsets share the error of HSE06's gap. In our tests on crystals other than halides to which it gave 4 to 6 eV, HSE06 missed 14 measured band gaps by 0.4 eV on average, nearly always too narrow, and 28 edges of absorption by as much, either way."]}, "run_times": {"this_property": ["HSE06 single point with band energies (28 atoms, 18 k-points, bands at 1 k-point): 37 s on 16 vCPUs (AMD EPYC).", "r²SCAN single point with independent-particle optics, 2 runs (28 atoms, 48 k-points): 27 s (1 k-point for the optics, 61 empty bands) and 11 min (99 empty bands) on 4 vCPUs (AMD EPYC).", "Together these used 57 vCPU-minutes."]}}